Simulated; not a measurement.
{"formula": "Ba4GaIr2O10", "space_group": "Cmc2_1", "property": "band gap and magnetic moments under pressure", "method": {"name": "r²SCAN, from cells of slightly less and more volume with the shape and atoms relaxed, at 0 K", "program": "dft", "known_error": "In our tests of r²SCAN on nine mostly stiff crystals without moments, the gap's dE/d ln V was on average 1.0 eV from the measured one and its dE/dP 7 meV per GPa, though a soft crystal's error per GPa can be many times that, and those tests say nothing of a magnet's slopes."}, "notes": ["The remaining notes are on the crystal's structure and ground state.", "The ground state's band edges weren't searched for again with spin–orbit coupling, so its gap with that may be too wide. The ground state's two gaps alone don't show whether spin–orbit coupling has inverted the bands.", "r²SCAN can choose the wrong magnetic order, or give one to a crystal that really has none."], "caution": "Some of these results are doubtful; see the notes after them.", "values": {"gap_slope_with_pressure_meV_per_GPa": 3.1, "gap_slope_with_log_volume_eV": -0.32, "least_direct_gap_slope_with_log_volume_eV": -0.37, "log_moment_slope_with_log_volume": 0.32, "hydrostatic_bulk_modulus_GPa": 104}, "structure": {"cell": {"a": 5.746, "b": 13.438, "c": 13.054}, "sites": [["Ba", "4a", 0, 0.0061, 0], ["Ba", "4a", 0, 0.2126, 0.2379], ["Ba", "4a", 0, 0.2861, 0.521], ["Ba", "4a", 0, 0.4874, 0.7639], ["Ga", "4a", 0, 0.3904, 0.0348], ["Ir", "4a", 0, 0.1301, 0.7342], ["Ir", "4a", 0, 0.2447, 0.8844], ["O", "4a", 0, 0.0145, 0.2239], ["O", "4a", 0, 0.2064, 0.03], ["O", "4a", 0, 0.2863, 0.733], ["O", "4a", 0, 0.4739, 0.5468], ["O", "8b", 0.221, 0.354, 0.92], ["O", "8b", 0.2287, 0.1333, 0.8498], ["O", "8b", 0.2471, 0.1378, 0.6315]], "relaxed_in": "r²SCAN", "starting_structure": "a guess, made by putting other elements into another crystal's structure, and relaxing or resizing it with learned potentials"}, "ground_state": {"method": "r²SCAN", "program": "dft", "energy_above_hull_meV_per_atom": 13, "band_gap_eV": 0.16, "band_gap_with_spin_orbit_eV": 0.1, "magnetic_order": "antiferromagnetic"}, "notes_on_the_results": {"notes": ["With 1% less and more volume (steps of 0.01 in ln V), and the shape and atoms relaxed, in the same magnetic order, the pressure changes by +1.07 and −1.01 GPa, which is a bulk modulus of 104 GPa. Each 1% of volume changes a by 0.33%, b by 0.30% and c by 0.37%.", "The r²SCAN gap changes by +3 meV when squeezed and by −3 meV when stretched, so dE/d ln V is −0.32 eV and dE/dP is 3.1 meV per GPa.", "The least direct gap changes by +3 meV when squeezed and by −4 meV when stretched, so its dE/d ln V is −0.37 eV and its dE/dP is 3.5 meV per GPa.", "The integral of the spin density's size, which is 0.06 μB per atom, changes by −0.32% when squeezed and by +0.31% when stretched, so d ln m/d ln V is 0.32.", "A slope of under 1 eV in the volume is within the method's error, so even its sign is unsure.", "Spin–orbit coupling may invert the bands, and these values, which leave it out, could then be far off.", "The remaining notes are on the crystal's structure and ground state.", "In r²SCAN, a gap as narrow as this crystal's is often half the real one, or less."]}, "run_times": {"this_property": ["r²SCAN relaxation in a fixed cell, 9 runs (68 atoms, 40 k-points, spin-polarised): from 2.2 min (4 steps) to 7.8 min (9 steps) on 16 vCPUs, summing to 44 min.", "r²SCAN single point with band energies, 3 runs (68 atoms, 40 k-points, bands at 81 k-points, spin-polarised): 4.3 to 6.6 min each on 16 vCPUs (Intel Xeon), summing to 16 min.", "Together these used 16 vCPU-hours."]}}